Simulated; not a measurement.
{"material": "amorphous La₂Ti₂O₇ on GaN", "family": "amorphous insulators on GaN and silicon carbide", "design": {"channel": "GaN", "host": "Ti", "guest": "La", "share": 0.5, "nitrogen": 0}, "what": "one cell of amorphous La₂Ti₂O₇", "formula": "La18Ti18O63", "method": "Quenched from the melt with the learned potential PET-MAD, which also gave the vibrations, and relaxed with its cell in r²SCAN (our DFT code). The gap with vibrations is from one snapshot, so its difference from the gap at rest is noisy. A gap is at Γ. It passes over one filled level for every 20 anions, and up to as many empty ones that are spread over fewer than ten atoms. The optical permittivity is from r²SCAN in VASP.", "check_against_measurements": {"summary": "Barriers for holes were compared with 18 photoemission values from three groups, mostly of simple oxides on GaN. A change of insulator within one group's values was 0.63 eV off, against 1.03 eV for predicting no change, but among the metal oxides alone it was hardly better than predicting no change. Barriers for electrons failed the same check (1.6 eV off, no better than no change), and oxynitrides, the interface's own dipole and the other properties are unchecked.", "properties": {"barrier for holes": {"bar": "missed, with an error in a change of 0.63 eV, where 0.5 was allowed and predicting no change gives 1.03", "least_change_taken_as_resolved": "0.65 eV"}}, "failed": {"barrier for electrons": "an error in a change of 1.63 eV, against a bar of 0.50 and 1.60 for predicting no change"}}, "known_limit": "Against 12 measured cases on GaN and SiC, ten of this method's conduction edges were within about 0.8 eV, as often high as low. MgO's was about 3 eV too low, and that of an oxide of Al and Ti 1.5 eV too high. So a change in the barrier for electrons between insulators was no better than predicting none.", "caveats": ["By our own rule, a cell is partly crystallised if its cations' strongest Bragg peak is over half a perfect crystal's. Glassy ones have 0.15 to 0.4 of it, and some lie between.", "The hybrid's gaps of these glasses can miss those of real films by about 2 eV either way. Silica's is 9.9 eV against a measured 8.9 (Afanas'ev and Stesmans, 2000), and MgO's barriers on GaN are 2.3 eV for holes and 0.1 for electrons, against a measured 1.2 and 2.8 (Supardan and colleagues, 2019)."], "quench_ps": 14.4, "partly_crystallised": false, "density_g_cm3": 5.159, "optical_permittivity_zz": 4.554, "gap_ev": {"r2scan": 3.535, "hse06": 4.728, "dielectric_dependent_pbe0": 5.206, "dielectric_dependent_pbe0_with_vibrations": 4.81}, "cations": {"La": {"anions_around": 7.556, "median_bond_angstrom": 2.525}, "Ti": {"anions_around": 5.444, "median_bond_angstrom": 1.927}}, "largest_force_left_ev_angstrom": 0.049, "structure_from_learned_potential": {"lattice_angstrom": [[11.21, 0.0, 0.0], [0.0, 11.21, 0.0], [0.0, 0.0, 11.21]], "sites_fractional": [["O", 0.4516, 0.3344, 0.892], ["La", 0.8814, 0.2041, 0.3348], ["La", 0.8621, 0.7614, 0.5269], ["La", 0.5974, 0.2593, 0.5199], ["O", 0.2528, 0.0355, 0.2342], ["O", 0.4004, 0.6139, 0.9334], ["O", 0.4859, 0.1752, 0.6904], ["La", 0.2419, 0.7951, 0.242], ["La", 0.3389, 0.7958, 0.8266], ["Ti", 0.1393, 0.2802, 0.5729], ["O", 0.7303, 0.3587, 0.3728], ["O", 0.7678, 0.0362, 0.2751], ["La", 0.6983, 0.7438, 0.9667], ["Ti", 0.0922, 0.2884, 0.1258], ["O", 0.9572, 0.5938, 0.1692], ["O", 0.164, 0.6493, 0.0861], ["O", 0.167, 0.4162, 0.1954], ["O", 0.71, 0.1384, 0.9625], ["Ti", 0.1555, 0.067, 0.3518], ["O", 0.2213, 0.924, 0.4485], ["Ti", 0.0313, 0.7147, 0.0319], ["La", 0.6313, 0.3393, 0.0058], ["O", 0.8432, 0.3735, 0.9145], ["O", 0.8035, 0.5881, 0.3728], ["O", 0.0201, 0.159, 0.5411], ["Ti", 0.582, 0.7633, 0.615], ["O", 0.03, 0.7422, 0.6534], ["Ti", 0.0461, 0.8715, 0.7626], ["O", 0.475, 0.4055, 0.1386], ["La", 0.2173, 0.0539, 0.9913], ["O", 0.9662, 0.3727, 0.4353], ["O", 0.2491, 0.6835, 0.6097], ["Ti", 0.9202, 0.9211, 0.2042], ["O", 0.1811, 0.9103, 0.6859], ["O", 0.2299, 0.1832, 0.4506], ["O", 0.0602, 0.8586, 0.132], ["O", 0.7776, 0.1332, 0.5304], ["La", 0.7923, 0.5176, 0.7566], ["O", 0.4693, 0.6514, 0.7075], ["O", 0.6207, 0.5237, 0.8762], ["O", 0.7133, 0.7048, 0.7008], ["O", 0.2955, 0.4613, 0.7847], ["Ti", 0.8969, 0.1014, 0.6289], ["O", 0.3052, 0.8627, 0.0374], ["O", 0.0686, 0.4148, 0.9632], ["O", 0.9133, 0.6109, 0.9372], ["La", 0.3441, 0.044, 0.5924], ["O", 0.0154, 0.9749, 0.8865], ["O", 0.6812, 0.8671, 0.5317], ["La", 0.6066, 0.9117, 0.3491], ["O", 0.9134, 0.5568, 0.5882], ["O", 0.8835, 0.1606, 0.7858], ["Ti", 0.7034, 0.0738, 0.1236], ["O", 0.9292, 0.3404, 0.1516], ["O", 0.2827, 0.613, 0.3436], ["O", 0.3451, 0.0137, 0.8317], ["O", 0.0039, 0.993, 0.3265], ["O", 0.0684, 0.7348, 0.4207], ["O", 0.4408, 0.8521, 0.235], ["La", 0.5934, 0.5008, 0.2801], ["O", 0.8376, 0.8163, 0.3152], ["O", 0.9268, 0.9428, 0.6518], ["O", 0.0392, 0.3447, 0.7189], ["O", 0.8602, 0.7839, 0.0922], ["O", 0.5202, 0.8463, 0.9324], ["Ti", 0.1558, 0.7949, 0.5421], ["Ti", 0.8651, 0.0446, 0.9144], ["Ti", 0.8325, 0.4523, 0.477], ["Ti", 0.8134, 0.6792, 0.2269], ["O", 0.6225, 0.2039, 0.1785], ["La", 0.4122, 0.2116, 0.2446], ["Ti", 0.4678, 0.5315, 0.8133], ["O", 0.4823, 0.4093, 0.6615], ["La", 0.3827, 0.545, 0.5126], ["O", 0.767, 0.9288, 0.8708], ["La", 0.5541, 0.0341, 0.8367], ["O", 0.103, 0.7533, 0.8756], ["La", 0.0922, 0.5285, 0.3439], ["O", 0.747, 0.4958, 0.1073], ["O", 0.6324, 0.9306, 0.1155], ["La", 0.1116, 0.5484, 0.7227], ["O", 0.081, 0.1941, 0.2571], ["O", 0.6591, 0.6925, 0.1898], ["O", 0.4823, 0.8882, 0.6721], ["O", 0.1824, 0.4334, 0.5376], ["O", 0.2495, 0.2447, 0.0706], ["O", 0.5424, 0.6815, 0.4762], ["Ti", 0.4576, 0.9094, 0.0819], ["O", 0.2497, 0.2278, 0.681], ["O", 0.4925, 0.0911, 0.4167], ["O", 0.0358, 0.1879, 0.9772], ["Ti", 0.8994, 0.4758, 0.0569], ["Ti", 0.3893, 0.3082, 0.7452], ["La", 0.2916, 0.4621, 0.0322], ["O", 0.472, 0.3755, 0.3955], ["O", 0.7417, 0.396, 0.6034], ["O", 0.4414, 0.0673, 0.0601], ["O", 0.8745, 0.036, 0.085], ["Ti", 0.9868, 0.3001, 0.8717]]}, "structure_after_r2scan": {"lattice_angstrom": [[11.407, 0.147, 0.02], [0.147, 11.305, -0.101], [0.02, -0.101, 10.909]], "sites_fractional": [["O", 0.4549, 0.3376, 0.8967], ["La", 0.8821, 0.2065, 0.3253], ["La", 0.8621, 0.7594, 0.5305], ["La", 0.6035, 0.2605, 0.5216], ["O", 0.2465, 0.0312, 0.2299], ["O", 0.3973, 0.614, 0.9378], ["O", 0.487, 0.1735, 0.6902], ["La", 0.2412, 0.7946, 0.2418], ["La", 0.3378, 0.793, 0.8199], ["Ti", 0.1407, 0.2819, 0.5711], ["O", 0.7322, 0.3643, 0.3701], ["O", 0.7657, 0.0339, 0.2744], ["La", 0.6947, 0.7496, 0.9606], ["Ti", 0.0976, 0.2916, 0.1251], ["O", 0.9608, 0.5986, 0.1674], ["O", 0.1657, 0.6453, 0.0886], ["O", 0.1737, 0.4125, 0.2046], ["O", 0.7052, 0.1418, 0.9574], ["Ti", 0.1519, 0.0684, 0.3514], ["O", 0.215, 0.9236, 0.4488], ["Ti", 0.034, 0.7123, 0.034], ["La", 0.6341, 0.3456, 0.0115], ["O", 0.8464, 0.3717, 0.9177], ["O", 0.8078, 0.5901, 0.3732], ["O", 0.0299, 0.1558, 0.5347], ["Ti", 0.5782, 0.7504, 0.6117], ["O", 0.0299, 0.7421, 0.6552], ["Ti", 0.0454, 0.8708, 0.7666], ["O", 0.4791, 0.4156, 0.1432], ["La", 0.2189, 0.0549, 0.9921], ["O", 0.9657, 0.3706, 0.4357], ["O", 0.2458, 0.6836, 0.616], ["Ti", 0.9146, 0.9211, 0.2056], ["O", 0.1775, 0.9107, 0.6901], ["O", 0.2347, 0.1834, 0.4439], ["O", 0.0553, 0.8523, 0.1336], ["O", 0.7864, 0.136, 0.5253], ["La", 0.7921, 0.5173, 0.7615], ["O", 0.4679, 0.6464, 0.7078], ["O", 0.6188, 0.5222, 0.8798], ["O", 0.7055, 0.7038, 0.7109], ["O", 0.297, 0.4617, 0.7839], ["Ti", 0.9063, 0.1017, 0.6222], ["O", 0.3045, 0.8626, 0.0352], ["O", 0.0699, 0.413, 0.9641], ["O", 0.9261, 0.6047, 0.9268], ["La", 0.3445, 0.0432, 0.59], ["O", 0.0069, 0.9719, 0.893], ["O", 0.6763, 0.8489, 0.526], ["La", 0.6089, 0.9132, 0.3452], ["O", 0.9127, 0.5574, 0.5924], ["O", 0.8899, 0.1607, 0.7835], ["Ti", 0.6995, 0.075, 0.1215], ["O", 0.9364, 0.3493, 0.1558], ["O", 0.2787, 0.6149, 0.346], ["O", 0.3451, 0.0153, 0.8236], ["O", 0.9996, 0.9987, 0.3213], ["O", 0.0669, 0.7373, 0.4189], ["O", 0.4398, 0.8531, 0.2387], ["La", 0.5949, 0.5126, 0.2916], ["O", 0.8402, 0.8171, 0.3166], ["O", 0.9294, 0.9438, 0.648], ["O", 0.0422, 0.3435, 0.7167], ["O", 0.8558, 0.7832, 0.0867], ["O", 0.5156, 0.8439, 0.9284], ["Ti", 0.1543, 0.7945, 0.5437], ["Ti", 0.8572, 0.0446, 0.9082], ["Ti", 0.8345, 0.4523, 0.4769], ["Ti", 0.8115, 0.6802, 0.224], ["O", 0.6211, 0.2053, 0.1809], ["La", 0.4098, 0.2172, 0.2547], ["Ti", 0.4681, 0.5293, 0.8176], ["O", 0.4836, 0.4049, 0.6618], ["La", 0.374, 0.5375, 0.5167], ["O", 0.7604, 0.9316, 0.8627], ["La", 0.5481, 0.0343, 0.8405], ["O", 0.1069, 0.752, 0.8763], ["La", 0.088, 0.5322, 0.3464], ["O", 0.7539, 0.5097, 0.1084], ["O", 0.6276, 0.9348, 0.1086], ["La", 0.108, 0.55, 0.7346], ["O", 0.0805, 0.1939, 0.2537], ["O", 0.6575, 0.7021, 0.1969], ["O", 0.4759, 0.878, 0.6578], ["O", 0.1793, 0.4332, 0.5352], ["O", 0.2531, 0.246, 0.0692], ["O", 0.5439, 0.6555, 0.4744], ["Ti", 0.4529, 0.9087, 0.0828], ["O", 0.2536, 0.2318, 0.6801], ["O", 0.4942, 0.0942, 0.4145], ["O", 0.043, 0.1886, 0.9777], ["Ti", 0.9041, 0.4789, 0.0562], ["Ti", 0.3913, 0.3082, 0.7468], ["La", 0.2977, 0.4614, 0.0405], ["O", 0.4742, 0.3731, 0.399], ["O", 0.7466, 0.395, 0.6056], ["O", 0.4369, 0.0651, 0.0591], ["O", 0.8689, 0.0407, 0.0833], ["Ti", 0.9895, 0.2979, 0.8712]]}, "run_times": ["r²SCAN and HSE06 on the channel's crystal in our DFT code (4 atoms): 11 s on 16 vCPUs (Intel Xeon).", "melt, quench and vibrations of the glass with PET-MAD, 6 runs (99 atoms): 1,944 to 2,293 s each on 4 vCPUs (AMD EPYC).", "r²SCAN relaxation of the glass in our DFT code, 6 runs (99 atoms): 175 to 718 s each on 16 vCPUs (AMD EPYC, Intel Xeon).", "levels of the glass in our DFT code, once with HSE06 and twice with dielectric-dependent PBE0, 6 runs (99 atoms): 275 to 429 s each on 16 vCPUs (AMD EPYC, Intel Xeon).", "melt and quench of the insulator on the channel with PET-MAD, 10 runs (276 atoms): 981 to 1,899 s each on 16 vCPUs (AMD EPYC).", "r²SCAN relaxation of the stack in our DFT code, 10 runs (366 atoms): 310 to 1,060 s each on 16 vCPUs (AMD EPYC, Intel Xeon)."]}